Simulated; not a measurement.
{"formula": "CePt2In", "space_group": "P6_3/mmc", "property": "magnetic ground state among collinear orders", "method": {"name": "r²SCAN", "program": "dft", "known_error": "On compounds of Ce, Yb and the actinides in our tests, it told rightly whether a magnet has a net moment or is an antiferromagnet in 29 of 41, and gave moments to 30 of 43 that have no magnetic order. Its competing phases and elements may have used any of our builds. Put on one zero, their energies agreed within 0.13 meV per atom in nine of ten, but about one magnetic run in fifty ended in another state."}, "notes": ["The moments are spins alone, and a site's is that within a sphere whose radius is about 0.4 of its atom's shortest bond.", "The values with spin–orbit coupling rest on a further run, with no atom moved and the spins started along c. All the others leave it out. A small change in Ce's spin doesn't show that the coupling matters little.", "The polarisation is averaged over about 0.1 eV.", "r²SCAN leaves the 4f electron of trivalent Ce at the Fermi level, which can make an insulator a metal. A partly filled 4f shell has several states in r²SCAN, and a calculation can end in one that is up to 0.1 eV per atom above the lowest.", "r²SCAN can give a metal moments that are too large, or that the real one lacks, and can choose the wrong order.", "The moment on Ce is the spin alone, without the orbital moment, which opposes the spin and is usually larger."], "caution": "Some of these results are doubtful; see the notes after them.", "structure": {"cell": {"a": 4.606, "c": 9.248}, "sites": [["Ce", "2c", "1/3", "2/3", 0.25], ["Pt", "4f", "1/3", "2/3", 0.5873], ["In", "2a", 0, 0, 0]], "relaxed_in": "r²SCAN", "starting_structure": "a calculated one from the Alexandria database"}, "values": {"magnetic_order": "ferromagnetic", "kind_of_order_is_decided_in_this_method": false, "net_moment_μB_per_formula_unit": 0.91, "magnetisation_T": 0.12, "site_moments_μB": {"Ce": 0.81}, "spin_polarisation_at_fermi_level_percent": 54, "with_spin_orbit": {"sizes_of_spin_moments_μB": {"Ce": 0.73}, "net_spin_moment_μB_per_formula_unit": 0.79}, "without_it_on_the_same_k_points": {"sizes_of_spin_moments_μB": {"Ce": 0.79}, "net_spin_moment_μB_per_formula_unit": 0.84}, "list_of_orders_from_another_structure_or_filling": [{"order": "spins opposed in 2/3 of the Ce–Ce pairs at 4.61 Å and half at 5.31 Å", "energy_meV_per_magnetic_atom": -37}, {"order": "spins opposed in none of the Ce–Ce pairs at 4.61 Å and half at 5.31 Å", "energy_meV_per_magnetic_atom": -36}, {"order": "parallel spins", "energy_meV_per_magnetic_atom": 0}, {"order": "spins opposed in 2/3 of the Ce–Ce pairs at 4.61 Å and 1/3 at 5.31 Å", "energy_meV_per_magnetic_atom": 13.4}]}, "ground_state": {"method": "r²SCAN", "program": "dft", "energy_above_hull_meV_per_atom": 0}, "notes_on_the_results": {"notes": ["By their coarse meshes of k-points, the list's energies can be several meV off.", "The magnetic order is undecided, since the lowest states are too close to rank with confidence. One of them has opposed spins and no net moment, and the values are for another.", "This is the lowest state found from seven collinear starts. The list's distances and energies, per Ce, are from rougher runs with fewer k-points, on the structure to which parallel spins first relaxed. With the two compared states relaxed and with the full k-points, the best other state lies 1.3 meV per Ce higher. The list leaves out further states, from +13.8 up.", "Parallel spins gain 50 meV per Ce by a distortion that changes the crystal's symmetry, to which an opposed order led, and the comparison allows for that. Much of that gain may come from another filling of the f orbitals, and not from the atoms' moves.", "The list is from before parallel spins gained 50 meV per Ce, so its differences hold much of that gain, and aren't couplings of the spins."]}}